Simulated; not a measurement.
{"formula": "Na3InCl6", "space_group": "P-31c", "property": "surface energy and band edges", "of": {"face": "(1 0 -1 0)", "termination": "half a plane of Na, with 2 Cl at 0.26 Å beneath it as cut"}, "method": {"name": "r²SCAN+rVV10 on a slab, with HSE06 for the band edges that are marked so", "program": "dft", "known_error": "In our tests on ten faces, ionisation energies were on average 0.4 eV off in HSE06 and 0.8 in r²SCAN, and up to 1.1 and 1.7 too low (MgO), and seven faces' affinities 0.3 and 0.4 eV off on average, and up to 0.9 and 1.2; the surface energy is untested."}, "notes": ["The band edges are the crystal's own, and leave out the face's states in the gap.", "The cut leaves half of one plane on each side, and a face that ends in a whole plane can have very different values.", "The cut breaks 9.5 Na–Cl (2.73 to 2.77 Å) bonds per nm², for the two new faces together.", "The slab is bare and stoichiometric. A learned potential (PET-OMat) chose its cut and starting positions, from which r²SCAN+rVV10 relaxed it, with its middle held. A reconstruction may have been missed.", "The remaining notes are on the crystal's structure and ground state.", "The gap of a halide in r²SCAN+rVV10 is typically 25 to 35% too narrow, by our tests."], "values": {"surface_energy_J_per_m2": 0.25, "ionisation_energy_eV": 7.41, "electron_affinity_eV": 2.86, "ionisation_energy_hse06_eV": 8.01, "electron_affinity_hse06_eV": 2.62, "gap_at_face_eV": 4.44, "filled_surface_states_above_valence_top_eV": 0.1, "tensile_surface_stress_averaged_over_directions_N_per_m": -0.1, "outer_atoms_move_out_from_slab_middle_A": {"Na": -0.28}}, "structure": {"cell": {"a": 6.825, "c": 12.326}, "sites": [["Na", "2a", 0, 0, 0.25], ["Na", "4f", "1/3", "2/3", 0.5377], ["In", "2c", "1/3", "2/3", 0.25], ["Cl", "12i", 0.0444, 0.3608, 0.1279]], "relaxed_in": "r²SCAN+rVV10", "starting_structure": "a calculated one from the Materials Project", "slab": {"atoms": 60, "thickness_A": 17.7, "surface_cell": {"a": 6.83, "b": 12.33, "gamma": 90.0}}}, "ground_state": {"method": "r²SCAN+rVV10", "program": "dft", "energy_above_hull_meV_per_atom": 0, "magnetic_order": "none"}, "run_times": {"this_property": ["The learned potential PET-OMat, first guess at the structure, which DFT may not use (20 atoms): 8 s on 4 vCPUs (AMD EPYC).", "The learned potential PET-OMat, screening and relaxations of candidate slabs, 3 runs (at most 128 atoms): from 1.8 min (1 face) to 6.0 min (14 faces) on 16 vCPUs, summing to 9.8 min.", "r²SCAN+rVV10 relaxation in a fixed cell, 6 runs (cell with vacuum): from 20 s (20 atoms, 9 k-points, 10 steps) to 97 s (40 atoms, 6 k-points, 6 steps) on 16 vCPUs (Intel Xeon), summing to 4.3 min.", "r²SCAN+rVV10 single point, 6 runs: from 18 s (20 atoms, 4 k-points, cell with vacuum) to 46 s (40 atoms, 2 k-points, cell with vacuum) on 4 vCPUs (Intel Xeon), summing to 3.4 min.", "r²SCAN+rVV10 single point, 6 runs (cell with vacuum): from 9 s (40 atoms, 2 k-points) to 41 s (60 atoms, 6 k-points) on 16 vCPUs, summing to 2.7 min.", "r²SCAN+rVV10 single point with band energies, 3 runs (cell with vacuum): from 23 s (40 atoms, 9 k-points, bands at 8 k-points) to 90 s (60 atoms, 6 k-points, bands at 17 k-points) on 16 vCPUs (Intel Xeon), summing to 2.8 min.", "r²SCAN+rVV10 single point with band energies, 2 runs (20 atoms, bands at 1 k-point): 15 s (12 k-points) and 22 s (18 k-points) on 4 vCPUs (Intel Xeon).", "HSE06 single point with band energies (20 atoms, 12 k-points, bands at 1 k-point): 21 s on 16 vCPUs (Intel Xeon).", "HSE06 single point, 3 runs (cell with vacuum): from 37 s (20 atoms, 4 k-points) to 66 s (40 atoms, 2 k-points) on 16 vCPUs (Intel Xeon), summing to 2.4 min.", "Together these used 6.2 vCPU-hours.", "These runs were for 3 cuts of its faces together."]}}